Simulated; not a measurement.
{"formula": "Ti4CNS2", "space_group": "P-3m1", "property": "Bader charges", "method": {"name": "r²SCAN, with Bader's analysis of the density", "program": "our DFT code", "known_error": "In our tests on over 100 crystals, our DFT code's and VASP's mean charges of an element differed by 0.01 e in the median, and by about 0.3 e at most, in perchlorates, where our DFT code's match a calculation with all the electrons."}, "notes": ["A Bader charge is not an oxidation state: in a salt it's usually smaller, and in an alloy it also counts how the atoms share the space.", "Our own script averages the atoms' charges, and gives any maximum of the density on a bond between two like atoms of a non-metal or metalloid to those atoms.", "Electrons between the atoms, as in an electride, count as an atom's unless the density has a maximum there."], "values": {"mean_charges_e": {"Ti": 1.63, "C": -2.03, "N": -1.9, "S": -1.3}, "mean_basin_volumes_Å3": {"Ti": 8.7, "C": 13.4, "N": 11.9, "S": 19.1}}, "structure": {"cell": {"a": 3.201, "c": 11.098}, "sites": [["Ti", "2d", "1/3", "2/3", 0.0994], ["Ti", "2d", "1/3", "2/3", 0.4058], ["C", "1a", 0, 0, 0], ["N", "1b", 0, 0, 0.5], ["S", "2d", "1/3", "2/3", 0.7467]], "relaxed_in": "r²SCAN", "starting_structure": "a calculated one from the Open Quantum Materials Database"}, "ground_state": {"method": "r²SCAN", "program": "our DFT code", "energy_above_hull_meV_per_atom": 17, "magnetic_order": "none"}, "run_times": {"this_property": ["Our DFT code, r²SCAN single point with Bader charges (8 atoms, 900 k-points): 19 s on 4 vCPUs (AMD EPYC)."]}}